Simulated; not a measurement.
{"formula": "Ba2ZnSi2", "space_group": "C2/m", "property": "magnetic ground state among collinear orders", "method": {"name": "r²SCAN", "program": "dft", "known_error": "On metals with no moment on V to Ni or in an f shell in our tests, it told rightly whether a magnet has a net moment or is an antiferromagnet in 4 of 7, gave moments to 7 of 18 that have no magnetic order, and made weak magnets' moments several times too large. Its competing phases and elements may have used any of our builds. Put on one zero, their energies agreed within 0.13 meV per atom in nine of ten, but about one magnetic run in fifty ended in another state."}, "notes": ["The polarisation is averaged over about 0.1 eV.", "This is the lowest state found from seven collinear starts."], "caution": "Some of these results are doubtful; see the notes after them.", "values": {"magnetic_order": "ferromagnetic", "kind_of_order_is_decided_in_this_method": false, "net_moment_μB_per_formula_unit": 0.16, "magnetisation_T": 0.013, "spin_polarisation_at_fermi_level_percent": 33}, "structure": {"cell": {"a": 12.369, "b": 4.504, "c": 11.282, "beta": 115.1}, "sites": [["Ba", "4i", 0.12, 0, 0.4141], ["Ba", "4i", 0.2805, 0, 0.8473], ["Zn", "4i", 0.4551, 0, 0.1871], ["Si", "4i", 0.0307, 0, 0.9124], ["Si", "4i", 0.4155, 0, 0.3922]], "relaxed_in": "r²SCAN", "starting_structure": "a calculated one from the Alexandria database"}, "ground_state": {"method": "r²SCAN", "program": "dft", "energy_above_hull_meV_per_atom": 71}, "notes_on_the_results": {"notes": ["Its moments are too faint for the states to be ranked, so the kind of order isn't decided.", "The moment lies between the atoms. DFT often gives a metal weak moments that the real one lacks, so this one's may not be real."]}}